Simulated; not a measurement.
{"formula": "MnIn2SnO6", "space_group": "R3", "property": "band gap", "method": {"name": "HSE06, without phonons or spin–orbit coupling, but for the values that name the coupling", "program": "dft", "known_error": "In our tests on eight chalcogenides of divalent manganese, HSE06 missed the measured gap by 0.3 eV on average, and was about 1 eV too narrow in the one oxide."}, "notes": ["Whether the gap is direct is judged in the zone of the magnetic cell, which is twice as large as the crystal's primitive cell and folds its bands.", "That is with the moments along c, and is only an estimate, since a magnet's band edges may be other states in the two methods.", "The remaining notes are on the crystal's structure and ground state.", "r²SCAN+U can choose the wrong magnetic order, or give one to a crystal that really has none."], "structure": {"cell": {"a": 5.446, "c": 14.479}, "sites": [["Mn", "3a", 0, 0, 0], ["In", "3a", 0, 0, 0.2171], ["In", "3a", 0, 0, 0.7208], ["Sn", "3a", 0, 0, 0.5107], ["O", "9b", 0.0007, 0.7104, 0.6086], ["O", "9b", 0.0175, 0.3163, 0.1126]], "relaxed_in": "r²SCAN+U (U = 1.7 eV on Mn)", "starting_structure": "a calculated one from the Alexandria database"}, "values": {"band_gap_eV": 1.66, "gap_type": "direct", "least_direct_gap_eV": 1.66, "band_gap_with_spin_orbit_eV": 1.66, "sizes_of_the_largest_moments_within_atomic_spheres_μB": {"Mn": 4.21}}, "ground_state": {"method": "r²SCAN+U", "program": "dft", "energy_above_hull_meV_per_atom": 17, "band_gap_eV": 0.79, "band_gap_with_spin_orbit_eV": 0.79, "magnetic_order": "antiferromagnetic"}, "notes_on_the_results": {"notes": ["Spin–orbit coupling doesn't change the gap in r²SCAN+U on this structure, and so is taken not to change HSE06's."]}, "run_times": {"this_property": ["HSE06 single point with band energies (20 atoms, 36 k-points, bands at 8 k-points, spin-polarised): 2.2 min on 16 vCPUs (AMD EPYC)."]}}